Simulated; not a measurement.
{"defect": "a regular Si atom, as a place where a carrier may trap itself", "place": "1.6 Å into the amorphous SiO₂ from interface 3, the second interface of SiO₂ with HfO₂", "stack": "HfO₂/SiO₂ on Si(001) (model 2)", "series": ["regular sites of one stack as traps, in a stack of HfO₂/SiO₂ on Si(001) (model 2)"], "model": "The clean cell has 289 atoms and is 10.9 × 10.9 Å in the plane. It repeats 16 Å of Si, 6 Å of amorphous SiO₂, 11 Å of amorphous HfO₂ and 6 Å of amorphous SiO₂, with no vacuum. The cell is a periodic stack of 16 Å of Si(001), at its own r²SCAN lattice in the plane, and 11 Å of amorphous HfO₂, of about 9.3 g/cm³, with 6 Å of amorphous SiO₂ between them on each side. The channel's two faces have 24 Si–O and 4 Si–H bonds, and 2 Si–Si between their own atoms. The film has just enough oxygen to close every shell. The learned potentials NEP89 and PET-MAD melted the film and cooled it over about 160 ps, with restraints that kept the faces' chosen bonds, the layers and a small dipole, and kept it from crystallising. It was chosen from several such quenches for a clean gap and a weak field in the channel, in r²SCAN. r²SCAN made and undid 48 defects in it, to let it settle, and relaxed its atoms and its period. A real interface has many local structures, and this is only one model. The disorder of so small a cell leaves a built-in field of about 0.6 V/nm in the film, in HSE06, which shifts its levels with depth.", "method": "Plane-wave PAW DFT in our DFT code, with waves that fade out about a cutoff of 510 eV and end at 561, the one k-point (¼, ¼, ¼) and 0.01 eV of Gaussian smearing. The meta-GGA r²SCAN and the screened hybrid HSE06 each relaxed all the atoms, at a fixed lattice. The learned potential PET-MAD, which knows no charge, relaxed 40 starts near this site and proposed 8 forms. Rough neutral single points, and then the relaxed states' orbitals, suggested which charges could be stable with the Fermi level between about -1.6 and 2.7 eV on HSE06's scale below. No charge past ±4 was tried, nor past ±2 in a cell that differs from the clean one only by an O atom or an added H. r²SCAN relaxed the likeliest forms, and some that were built by rule, with the charge 0 or −1. In each charge that it held, it also relaxed any new form among the lowest two that another learned potential found from those forms and 32 or more distortions. That search had two rounds, whose starts and forms are counted together, repeats included. The second had more and other distortions, and handed up to twice as many forms to r²SCAN. HSE06 relaxed the lowest of them and further starts, with the charge 0 or −1. Each charge's lowest state was then solved again, in every functional, with a free spin and a search for lower electronic states. A charge counts only if it stays at the defect. Its periodic images are removed by this study's own solution of Komsa and Pasquarello's model, with a Gaussian charge and a fitted dipole between layers of calculated permittivity, lined up at the far atoms. As a check, HSE06 relaxed each state again in a cell of twice the area, without that search. A layer's band edges are calculated apart, in the same functional on a k-mesh, and lined up by the potential at its inner atoms. They are the bulk material's, and lack a thin layer's confinement, though a monolayer's are those of the lone sheet. A crystal's have r²SCAN's shift from spin–orbit coupling, which nothing else has, and a glass's lie in the tails of its bands. No energy has vibrations or temperature.", "known_errors": "Against 10 measured levels of dangling bonds at Si and SiC under SiO₂, HSE06 was 0.58 eV off on average (28% of the gap). That failed our check, as it did no better between like cases than predicting no change. On Si its +1/0 levels were on average 0.31 eV too low (28%), and its 0/−1 levels 0.13 eV too high (12%). On SiC those of a C adatom over a second-layer C, which may not be the measured centre, were 2.01 eV too high (62%). Against 46 measured levels of main-group defects in bulk crystals, placed in the middle of such stacks' channels, HSE06 gave a value for 43, and was 0.13 eV off on average (7% of the gap). That missed our marks, but beat predicting no change between like cases. Against 24 measured levels of transition metals placed likewise, HSE06 was 0.18 eV off on average (13% of the gap). That passed our check. Against 9 measured levels in insulators, which are less surely assigned, HSE06 gave a value for 7, and was 0.54 eV off on average (8% of the insulator's calculated gap), mostly too low. That missed our marks, but beat predicting no change between like cases. Against 36 measured valence offsets at insulators, HSE06 was 0.73 eV off on average (36% of their size), mostly too low. That missed our marks, but beat predicting no change between like cases. HSE06's isotropic hyperfine couplings were a median of 22% from 9 measured ones. That missed our marks, but beat predicting no change between like cases. This stack's HSE06 barrier for holes from Si into amorphous SiO₂, as a mean over its interfaces, is 0.63 eV (14%) under the median of 4 laboratories' measurements. This stack's HSE06 barrier for holes from amorphous HfO₂ into amorphous SiO₂, as a mean over its interfaces, is 0.32 eV (32%) under the median of 2 laboratories' measurements. This stack's HSE06 barrier for electrons from the valence edge of Si into amorphous SiO₂, as a mean over its interfaces, is 0.60 eV (14%) under the median of 2 laboratories' measurements. A 4×4 k-mesh moved r²SCAN's formation energies of seven defects by up to 0.03 eV (about 1%) in a stack on Si that is 12 Å wide, and a Si vacancy's by 0.18 eV (about 5%) in one of 11 Å. The search for forms had one round unless the method says two, and it can miss a lower one, above all in a glass. After one round, a harder search put some charge over 0.1 eV lower in r²SCAN in 18 of 70 random defects, by 0.55 eV on average (19% of those formation energies) and up to 1.3. After two, a third round did so in 8 of 50 others, by 0.47 eV on average (23% of those formation energies) and up to 1.0. A state with fewer than two unpaired electrons had our DFT code's light search for lower electronic states, and its standard one lowered none of 180 such states. In 139 defects, VASP's r²SCAN levels on the same structures differed by 0.02 eV on average (0.8% of the first layer's HSE06 gap).", "notes": ["The clean stack has this site as it stands, so the formation energies are only those of charging or reshaping it.", "None of the other charges that were tried gave HSE06 a deep level in that range. This cell can't show a shallow level.", "The defect may have further levels in its own layer's wider gap, since a charge whose orbital lies in the bands of Si can't be kept on it here."], "conventions": "Edges, levels and orbitals count from each functional's own valence edge of Si, where that layer comes nearest to the defect. A formation energy has the Fermi level there. Atoms keep their numbers in the clean stack. The near atoms' places count from the defect's centre, with z across the layers. Each is at its periodic image nearest that, so a bond may cross the cell's edge. An IAO charge is an atom's charge in our DFT code's intrinsic atomic orbitals.", "the_site_in_the_clean_stack_in_HSE06": {"atoms": [{"atom": "Si286", "bonds_angstrom": ["O 1.598", "O 1.604", "O 1.620", "O 1.695"], "bond_angles_degrees": [94.1, 108.7, 110.2, 110.5, 114.0, 118.6], "iao_charge": 1.79}]}, "band_edges_eV": {"HSE06": {"Si": {"valence": 0.0, "conduction": 1.13}, "amorphous HfO₂": {"valence": -2.75, "conduction": 2.81}, "amorphous SiO₂": {"valence": -3.62, "conduction": 3.85}}, "HISS": {"Si": {"valence": 0.0, "conduction": 1.41}, "amorphous HfO₂": {"valence": -3.12, "conduction": 3.23}, "amorphous SiO₂": {"valence": -4.12, "conduction": 4.42}}, "TASK": {"Si": {"valence": 0.0, "conduction": 1.0}, "amorphous HfO₂": {"valence": -2.51, "conduction": 2.81}, "amorphous SiO₂": {"valence": -3.39, "conduction": 5.11}}, "r²SCAN": {"Si": {"valence": 0.0, "conduction": 0.76}, "amorphous HfO₂": {"valence": -2.27, "conduction": 2.17}, "amorphous SiO₂": {"valence": -3.04, "conduction": 3.32}}, "G₀W₀ from HSE06, in the bulk crystal, on HSE06's scale, with no like correction to the defect's levels": {"known_error": "G₀W₀'s edges aren't shown to be better than the hybrids'. It has no vertex terms or vibrations, its gap of Si is 1.41 eV, or 26% over the 1.12 measured at room temperature, and a start from r²SCAN made seven crystals' gaps 6 to 15% narrower.", "Si": {"valence": -0.55, "conduction": 0.86}}}, "lowest held charges as the Fermi level rises through the gap of Si": {"HSE06": ["0"], "HISS": ["0"], "TASK": ["0"], "r²SCAN": ["0"]}, "charge_states": [{"charge": "0", "formation_energy_eV": {"HSE06": 0.0, "HISS": 0.0, "r²SCAN": 0.0}, "in_HSE06": {"net_spin_moment_mu_B": 0, "atoms": [{"atom": "Si286", "bonds_angstrom": {"O167": 1.598, "O151": 1.604, "O262": 1.62, "O272": 1.695}, "bond_angles_degrees": [94.1, 108.7, 110.2, 110.5, 114.0, 118.6], "iao_charge": 1.79, "iao_charge_in_the_clean_stack": 1.79}], "largest_move_of_a_host_atom_angstrom": {"within 5 Å": 0.0, "beyond": 0.01}, "included_correction_for_periodic_images_eV": 0.0, "near_atoms_angstrom": {"Si286": [0.0, 0.0, 0.0], "O167": [1.49, -0.57, 0.13], "O151": [-0.91, -0.53, 1.21], "O262": [-0.54, -0.18, -1.52], "O272": [-0.09, 1.69, -0.04], "Si130": [2.51, -0.78, -1.15], "Si155": [-1.44, 0.18, 2.57], "Si247": [-0.88, 2.63, 1.11], "Hf183": [-0.3, 1.79, -2.41], "O181": [-0.95, 1.72, 2.44], "O282": [1.69, -1.44, -2.36], "O236": [2.98, 0.7, -1.57], "Hf213": [-0.05, -1.63, -3.24], "O124": [-2.38, 2.88, 0.58], "O121": [-0.17, 0.31, -3.95], "O111": [-0.81, -0.49, 3.89], "O217": [-2.66, -2.92, 0.79]}}, "change of HSE06's formation energy in a cell of twice the area, eV": 0.0}], "charges_tried_and_not_held": {"HSE06": {"−1": "an electron lay in the stack's own empty states, wholly or in part"}, "r²SCAN": {"−1": "an electron lay in the stack's own empty states, wholly or in part"}}, "run_times": ["r²SCAN relaxation in our DFT code (289 atoms): 183 s on 16 vCPUs (AMD EPYC).", "search of the defect's forms with the learned potential PET-MAD, 2 runs (289 atoms): 179 to 398 s each on 16 vCPUs (AMD EPYC, Intel Xeon).", "r²SCAN single point with a search for lower states in our DFT code (289 atoms): 187 s on 32 vCPUs (AMD EPYC).", "r²SCAN rough single points on the proposed forms in our DFT code, 2 runs (289 atoms): 237 to 276 s each on 16 vCPUs (AMD EPYC 9755, Intel Xeon 6975P-C).", "r²SCAN relaxation in our DFT code, 3 runs (289 atoms): 11 to 44 s each on one H100.", "relaxations with a learned potential, and not DFT, 2 runs (289 atoms): 8 to 12 s each on one shared H100.", "r²SCAN single point with a search for lower states in our DFT code (289 atoms): 20 s on one H100.", "HSE06 relaxation in our DFT code (289 atoms): 627 s on 32 vCPUs (AMD EPYC).", "HSE06 single point with a search for lower states in our DFT code (289 atoms): 73 s on one H200.", "HSE06 relaxation in our DFT code, 3 runs (289 to 578 atoms): 29 to 125 s each on one H100.", "HSE06 single point with a search for lower states in our DFT code (289 atoms): 77 s on one H100.", "HISS single point with a search for lower states in our DFT code (289 atoms): 95 s on one H100.", "HISS single point with a search for lower states in our DFT code (289 atoms): 122 s on one H200.", "TASK single point with a search for lower states in our DFT code (289 atoms): 20 s on one H100.", "TASK single point with a search for lower states in our DFT code (289 atoms): 224 s on 32 vCPUs (AMD EPYC).", "HSE06 relaxation in our DFT code (578 atoms): 91 s on one H200."]}